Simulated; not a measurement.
{"formula": "Ti5As2S", "space_group": "Pbam", "property": "electric field gradients and quadrupole couplings", "method": {"name": "r²SCAN", "program": "dft", "known_error": "In our tests on 74 crystals, 83 quadrupole couplings of various elements lay typically 10% from the measured ones, and within 25% four times in five, though small ones can be far off."}, "notes": ["The gradients are for atoms at rest. Vzz is the tensor's principal value of largest size. A coupling is the size of eQVzz/h, for the isotope's tabulated quadrupole moment Q (Stone, IAEA, INDC(NDS)-0833, 2021). A site's number counts its element's sites in the structure's order."], "caution": "Some of these results are doubtful; see the notes after them.", "values": {"sites": {"Ti1": {"Vzz_1e21_V_per_m2": -2.58, "asymmetry": 0.33, "isotope": "49Ti", "quadrupole_coupling_size_MHz": 15.4, "highest_NQR_line_MHz": 3.26}, "Ti2": {"Vzz_1e21_V_per_m2": -3.17, "asymmetry": 0.26, "isotope": "49Ti", "quadrupole_coupling_size_MHz": 18.9, "highest_NQR_line_MHz": 4.03}, "Ti3": {"Vzz_1e21_V_per_m2": 2.87, "asymmetry": 0.08, "isotope": "49Ti", "quadrupole_coupling_size_MHz": 17.1, "highest_NQR_line_MHz": 3.67}, "As": {"Vzz_1e21_V_per_m2": -5.43, "asymmetry": 0.77, "Vzz_axis": "along c", "isotope": "75As", "quadrupole_coupling_size_MHz": 40.9, "highest_NQR_line_MHz": 22.4}, "S": {"Vzz_1e21_V_per_m2": -2.15, "asymmetry": 0.36, "isotope": "33S", "quadrupole_coupling_size_MHz": 3.62, "highest_NQR_line_MHz": 1.85}}}, "structure": {"cell": {"a": 6.884, "b": 10.111, "c": 3.584}, "sites": [["Ti", "2a", 0, 0, 0], ["Ti", "4g", 0.1526, 0.2968, 0], ["Ti", "4h", 0.2053, 0.5738, 0.5], ["As", "4h", 0.0743, 0.8235, 0.5], ["S", "2c", 0, 0.5, 0]], "relaxed_in": "r²SCAN", "starting_structure": "a calculated one from the Alexandria database"}, "ground_state": {"method": "r²SCAN", "program": "dft", "energy_above_hull_meV_per_atom": 37, "magnetic_order": "none"}, "notes_on_the_results": {"notes": ["By Löwdin's projections, As's p orbital along the axis of Vzz holds 1.34 electrons, and the two across it 1.32 each on average. These counts move charge from anions to cations, so they compare only between sites with like neighbours, and to about 0.03 electron. In our tests an imbalance of under 0.2 electron followed the gradient poorly.", "At Ti1, Ti2, Ti3 and S, a coarser mesh of k-points may change the gradient by up to a quarter, or by 0.04 × 10²¹ V/m² where it is small."]}, "run_times": {"this_property": ["r²SCAN single point with electric field gradients, 2 runs (16 atoms): 15 s (352 k-points) and 16 s (770 k-points) on 16 vCPUs (AMD EPYC).", "r²SCAN single point (16 atoms, 352 k-points): 18 s on 16 vCPUs (AMD EPYC).", "Together these used 13 vCPU-minutes."]}}